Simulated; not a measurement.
{"property": "binding of a point defect to a dislocation", "host": "SiC", "host_structure": "zinc-blende", "dislocation": "perfect screw dislocation", "burgers_vector": "1/2⟨110⟩, 3.08 Å long", "line": "⟨110⟩", "form": "glide set, reconstructed with a double period, which in r²SCAN lies 0.05 eV/Å above the lowest form found", "defect": "B in place of C", "series": ["Substitutes for C, and its vacancy, at the perfect screw dislocation (glide set) in 3C-SiC, by defect", "B in place of C at the dislocations of 3C-SiC, by dislocation"], "definition": "The defect's energy in the perfect crystal less that at its best place found at the core, each over the same cell without it, so that a positive value means attraction. The defect is defined by the atoms added and removed, and may take any shape. The main value has the Fermi level at the middle of each method's own gap, and on each side the charge that HSE06 makes stable there, among those found. The cores' own bands keep their filling.", "cell": "A periodic cell of 576 atoms, 12.3 Å long along the line, has two straight dislocations of opposite sign. Each lies 15 Å from the nearest other, and the cell was strained to cancel its mean stress, except along the line. They were begun undissociated, and the cell is too small for widely split partials. One dislocation takes the defect.", "method": "Plane-wave PAW DFT in our DFT code, at 0 K, with no vibrations or spin–orbit coupling. Every run has a cutoff of 330 eV (the middle of its fade, and below the program's default for many elements) and Gaussian smearing of 0.01 eV. r²SCAN relaxed the structures, at its own lattice. The values in HSE06 and a dielectric-dependent r²SCAN hybrid (15.3% exact exchange, which is 1/ε∞ in r²SCAN) are single points on those. Each supercell's energy follows our DFT code's search for lower electronic states, magnetic ones included. The reference is a perfect supercell of 576 atoms with the same length along the line. Forces are under 0.02 eV/Å, at the k-point (¼, ¼, ¼). Charged cells have Kumagai and Oba's correction, with r²SCAN's static permittivity (a mean of 9.8), and the two cells are aligned by the potential at the atoms farthest from the cores. A charge counts only where our own test finds its carriers bound to the defect, and not spread through the cell or along a core. A carrier that only a hybrid's own relaxation would trap is missed.", "search": "At the core the learned potential PET-MAD made 61 relaxations, from unlike sites and from random leaps. At each charge of the main search another learned potential relaxed 39 starts. DFT relaxed 14 structures: the lowest of those and some sites picked for their strain or bonding, and at other charges its own lowest and some with a bond opened. The perfect crystal was searched likewise, with 6 in DFT.", "known_errors": "This kind of calculation missed its small check against measurements. In Si, r²SCAN binds neutral O 44% and neutral B 90% more strongly than measured, and neutral Au 53% more weakly, though measurements average over sites. A weaker check of sites, mostly against images of nitride alloys, passed with 9 of 10: in eight cases in GaN, AlN and diamond (four from one experiment) r²SCAN puts the solute on the observed side of the core, as its size alone would, and in GaN it picks the dislocation that gathers more Al, but not the one that gathers more Mg. Binding energies in other hosts, and the charge levels, are unchecked. In 15 repeats, a cell with 1.8 times the atoms changed r²SCAN's binding by 0.025 eV (3%) on average, and by up to 0.08 eV (20%) for a charged dopant in GaAs. In 5, a longer line changed it by 0.016 eV (1%) on average. In 29 random cases, two searches from different seeds, one twice as wide and neither with exchanges of atoms, gave main values within 0.05 eV in 25. For a vacancy and an interstitial in SiC they differed by 0.6 and 0.7 eV (19 and 66%). In 6 cases the energy at some charge differed by over 0.1 eV, so the other charges and the levels are less sure. On 67 bindings in 14 semiconductors, r²SCAN in VASP differed by 0.024 eV (2%) on average, and at most by 0.18 eV (43%), for Cu in InP. That leaves out five in which VASP ended in another spin state, and those in which it gave no value. In 58 tests of r²SCAN, PBEsol and RPBE on small cells, these settings gave forces within 0.5% of those at 600 eV with the default cores.", "charge": {"at_the_core": 0, "in_the_perfect_crystal": -1}, "binding_energy_eV": {"r²SCAN": 1.32, "HSE06": 1.38, "dielectric-dependent r²SCAN hybrid": 1.4}, "agreement": "All find attraction. They span 0.08 eV, or 6% of their mean size.", "by_charge": {"+3": {"r²SCAN at the core": "leaves holes in a band", "r²SCAN in the perfect crystal": "leaves holes in a band"}, "+1": {"r²SCAN at the core": "1 C + 1 Si at 1.57–1.95 Å, 0.0 μB", "r²SCAN in the perfect crystal": "4 Si at 1.92–1.98 Å, 2.0 μB", "binding_eV": {"r²SCAN": 2.28, "HSE06": 2.62}}, "0": {"r²SCAN at the core": "1 C + 2 Si at 1.65–1.97 Å, 1.0 μB", "r²SCAN in the perfect crystal": "4 Si at 1.92–1.99 Å, 1.0 μB", "binding_eV": {"r²SCAN": 1.76, "HSE06": 1.82}}, "−1": {"r²SCAN at the core": "1 C + 3 Si at 1.72–2.03 Å, 0.0 μB", "r²SCAN in the perfect crystal": "4 Si at 1.91 Å, 0.0 μB", "binding_eV": {"r²SCAN": 1.18, "HSE06": 1.16}}}, "charge_levels": {"about": "Transitions between the charges that count, in eV above the perfect crystal's valence edge, so with no shallow, hydrogen-like ones. HSE06 has only the charges that r²SCAN makes stable, or nearly so, in or near its gap, at the core or in the crystal. The core's are given only within the window in which the clean core stays neutral, as judged by the clean array's bands and by opening a bond to trap two carriers.", "r²SCAN": {"crystal's_gap": 1.72, "in_the_perfect_crystal": {"+1/0": 0.03, "0/−1": 0.42}, "window": [0.28, 1.72], "at_the_core": {"+1/0": 0.54, "0/−1": 1.0}, "binding_eV_with_the_Fermi_level_at_the_window's_ends": [2.03, 1.18]}, "HSE06": {"crystal's_gap": 2.23, "in_the_perfect_crystal": {"+1/0": 0.13, "0/−1": 0.67}, "window": [0.49, 2.23], "at_the_core": {"+1/0": 0.93, "0/−1": 1.33}, "binding_eV_with_the_Fermi_level_at_the_window's_ends": [2.25, 1.16]}}, "by_place": {"about": "r²SCAN's binding at each unlike place that it relaxed, with the charge −1 there and in the perfect crystal.", "columns": ["x from the core's middle (Å)", "y", "the clean site's volume (% over the crystal's)", "nearest atoms", "binding (eV)"], "rows": [[0.5, -0.3, -5.6, "1 C + 3 Si at 1.72–2.03 Å", 1.18], [0.4, -0.3, -5.7, "1 C + 3 Si at 1.72–2.03 Å", 1.18], [2.9, -0.2, 3.5, "4 Si at 1.92–1.97 Å", 0.47], [-1.4, -2.6, 4.6, "4 Si at 1.87–2.02 Å", 0.46], [-7.7, -7.7, 0.3, "4 Si at 1.91 Å", 0.01, "between the dislocations"]]}, "structures_in_r²SCAN": {"about": "Of the main states. Atoms are given in Å from the guest, with z along the line, and at the core y normal to {111}. The crystal's nearest neighbours are 1.89 Å apart. A Löwdin charge depends on its basis, and suits only a comparison of the two places.", "clean_core": {"period_ang": 6.16, "in_6.16_ang_of_line": {"rings_of_3_4_5_or_7_atoms": {"5": 4, "7": 8}, "atoms_without_their_four_usual_neighbours": {"C bonded to 1 C and 3 Si": 2, "Si bonded to 3 C and 1 Si": 2}}, "shortest_and_longest_bonds_ang": {"Si–C": [1.82, 2.04], "C–C": [1.68, 1.68], "Si–Si": [2.52, 2.52]}, "least_and_greatest_bond_angle_deg": [89, 128]}, "at_the_core": {"ang_from_the_core's_middle": 0.6, "clean_site's_Voronoi_volume_percent_over_the_crystal's": -5.6, "clean_site's_neighbours": {"C": 1, "Si": 3}, "electron's_potential_energy_at_the_clean_site_over_the_far_atoms'_eV": -0.74, "nearest_atoms": "1 C + 2 Si at 1.65–1.97 Å", "ang_off_its_site": 0.19, "host_atoms_that_moved_over_0.3_bonds": 0, "Lowdin_charge_e": -0.54, "moment_added_to_the_cell_muB": 1.0, "guest's_Hirshfeld_moment_muB": 0.24, "atoms": ["B 0.00 0.00 0.00", "C 0.02 -0.01 -1.65", "Si -0.07 -1.87 0.52", "Si -1.22 0.96 1.21", "Si 1.67 0.80 1.16", "Si 1.68 0.75 -1.85", "C 2.62 0.08 -0.40", "C 0.88 -2.54 -0.92", "Si -1.26 0.94 -2.54", "Si -0.06 -1.79 -2.42", "C -1.89 -2.36 0.14", "C -1.20 2.77 0.66", "C -2.95 0.20 1.16", "Si 2.61 -1.81 -0.67", "C 0.81 -2.36 2.20", "Si 0.59 3.30 0.23", "C 1.55 2.63 -1.43"]}, "in_the_perfect_crystal": {"nearest_atoms": "4 Si at 1.91 Å", "ang_off_its_site": 0.0, "host_atoms_that_moved_over_0.3_bonds": 0, "Lowdin_charge_e": -1.14, "moment_added_to_the_cell_muB": 0.0, "charge_correction_eV": 0.1, "atoms": ["B 0.00 0.00 0.00", "Si -0.90 0.64 1.56", "Si -0.90 0.64 -1.56", "Si 0.00 -1.91 0.00", "Si 1.80 0.64 0.00", "C 0.00 0.00 3.11", "C 0.00 0.00 -3.11", "C -1.80 -2.54 0.00", "C 0.90 -2.54 1.55", "C 2.70 0.00 1.55", "C 0.90 -2.54 -1.55", "C 2.70 0.00 -1.55", "C -2.70 0.00 1.56", "C 1.80 2.54 0.00", "C -0.90 2.54 1.56", "C -0.90 2.54 -1.56", "C -2.70 0.00 -1.56"]}}, "run_times": ["r²SCAN relaxation of the host alone in the dipole's cell, with a search for lower electronic states, in our DFT code (576 atoms): 334 s on 16 vCPUs (AMD EPYC).", "a search of a defect's sites and shapes, with the learned potential PET-MAD, 2 runs (576 atoms): 190 to 290 s each on 16 vCPUs (AMD EPYC, Intel Xeon).", "r²SCAN relaxation of the defect in the dipole's cell, with a search for lower electronic states, in our DFT code, 14 runs (576 atoms): 18 to 46 s each on one H100.", "relaxations with a learned potential, and not DFT, 8 runs (576 atoms): 6 to 17 s each on one shared H100.", "HSE06 single point of the defect in the dipole's cell, with a search for lower electronic states, in our DFT code, 3 runs (576 atoms): 31 to 38 s each on one H100.", "HSE06 single point of the host alone in the dipole's cell, with a search for lower electronic states, in our DFT code (576 atoms): 31 s on one H100.", "r²SCAN relaxation of carriers that the clean core traps, in the dipole's cell, with a search for lower electronic states, in our DFT code, 4 runs (576 atoms): 308 to 1,838 s each on 16 vCPUs (AMD EPYC).", "HSE06 single point of carriers that the clean core traps, in the dipole's cell, with a search for lower electronic states, in our DFT code (576 atoms): 28 s on one H200.", "HSE06 single point of carriers that the clean core traps, in the dipole's cell, with a search for lower electronic states, in our DFT code (576 atoms): 31 s on one H100.", "dielectric-dependent r²SCAN hybrid single point of the defect in the dipole's cell, with a search for lower electronic states, in our DFT code (576 atoms): 44 s on one H100.", "dielectric-dependent r²SCAN hybrid single point of the host alone in the dipole's cell, with a search for lower electronic states, in our DFT code (576 atoms): 40 s on one H200.", "r²SCAN relaxation of the host alone in the perfect supercell, with a search for lower electronic states, in our DFT code (576 atoms): 245 s on 16 vCPUs (AMD EPYC).", "r²SCAN relaxation of the defect in the perfect supercell, with a search for lower electronic states, in our DFT code, 6 runs (576 atoms): 17 to 122 s each on one H100.", "HSE06 single point of the defect in the perfect supercell, with a search for lower electronic states, in our DFT code, 3 runs (576 atoms): 30 to 36 s each on one H100.", "HSE06 single point of the host alone in the perfect supercell, with a search for lower electronic states, in our DFT code (576 atoms): 29 s on one H200.", "dielectric-dependent r²SCAN hybrid single point of the defect in the perfect supercell, with a search for lower electronic states, in our DFT code (576 atoms): 38 s on one H100.", "dielectric-dependent r²SCAN hybrid single point of the host alone in the perfect supercell, with a search for lower electronic states, in our DFT code (576 atoms): 36 s on one H200."]}